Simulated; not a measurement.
{"formula": "ZnIn2GeN4", "space_group": "I-42m", "property": "second-order optical susceptibility", "method": {"name": "r²SCAN perturbation theory to third order, for the electrons at low frequency with the ions held", "program": "The DFT code, with our own scripts for the figures over directions", "known_error": "In our tests on CdTe, ZnGeP₂, GaAs and ZnO, whose gaps in r²SCAN are under 1.5 eV, the largest entries were 1.2, 1.2, 1.35 and 3.2 times those measured with infrared light (ZnO's by Zu et al., arXiv:2304.14532), and a smaller entry was far rougher."}, "notes": ["The response has local fields but no excitons, and keeps r²SCAN's own gap, which is about 0.8 eV on its k-mesh, though a mesh can miss the band edges.", "d is half of χ⁽²⁾, in Voigt's notation with x, y and z along a, b and c. Symmetry, and Kleinman's at low frequency, gives the entries that aren't listed, and all change sign in the inverted crystal.", "A powder's d is Kurtz and Perry's root mean square over orientations, which ignores phase matching. The largest d is a size, without its sign.", "Miller's ratio is the powder's d over the cube of the mean linear susceptibility.", "A direction in square brackets is a lattice vector's."], "structure": {"cell": {"a": 4.774, "c": 9.396}, "sites": [["Zn", "2a", 0, 0, 0], ["In", "4d", 0, 0.5, 0.25], ["Ge", "2b", 0, 0, 0.5], ["N", "8i", 0.2318, 0.2318, 0.3896]], "relaxed_in": "r²SCAN", "starting_structure": "a calculated one from the Alexandria database"}, "values": {"powder_d_pm_per_V": 5.06, "largest_d_with_pump_and_harmonic_polarised_alike_pm_per_V": 6.91, "light_polarised_for_that_d": "along [221]", "d_pm_per_V": {"d14": 5.99}, "refractive_indices_for_light_polarised": {"across c": 2.651, "along c": 2.645}, "miller_ratio_pm_per_V": 0.023}, "ground_state": {"method": "r²SCAN", "program": "dft", "energy_above_hull_meV_per_atom": 47, "magnetic_order": "none"}, "notes_on_the_results": {"notes": ["The remaining notes are on the crystal's structure and ground state.", "At its size, the gap in r²SCAN is typically 20 to 40% too narrow, by our tests, and can be under half the real one."]}, "run_times": {"this_property": ["r²SCAN DFPT Raman tensors and χ⁽²⁾ with their ground state (8 atoms, 5×5×5 k-mesh, 9×9×9 k-mesh for the density and further k-points of its own for the field's response): 1.9 min on 16 vCPUs (AMD EPYC)."]}}